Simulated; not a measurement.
{"formula": "Cs2RbBiF6", "space_group": "Fm-3m", "property": "Seebeck coefficient against doping and temperature", "of": {"carriers": "holes"}, "method": {"name": "Boltzmann equation at a constant relaxation time, on HSE06's bands with spin–orbit coupling, as our own script fitted them to its levels and r²SCAN's", "program": "The DFT code and BoltzTraP2 26.3.1", "known_error": "In our only tests with gaps over 1 eV in r²SCAN, on three oxides and TiCoSb, whose gaps reach 2.2 eV, it fell short of all 14 measured coefficients, typically by a third."}, "notes": ["BoltzTraP2 interpolated the bands from 19 k-points that symmetry leaves distinct, and misses further points near the edges by about 1 meV.", "Each mass is that of one parabolic band with as many holes and the same conductivity or Seebeck coefficient.", "While one sign of carrier conducts, the coefficient depends on how the relaxation time changes with energy, and not on its length. The second set of values has scattering in proportion to the density of states, which in doped crystals missed measurements by more, nearly always falling short, and sometimes had the wrong sign.", "The highest power factor is sought among the dopings of 10¹⁷ to 10²¹ per cm³ that give the coefficient the carriers' own sign, and leave the Fermi level within 0.5 eV of the gap.", "Doping only moves the Fermi level in the static crystal's bands, which is crude at 10²¹ per cm³. Phonon drag and polarons are left out, and whether the crystal can be so doped or so heated isn't calculated.", "The remaining notes are on the crystal's structure and ground state.", "A real form can lie above another if it is made at high pressure or temperature. DFT can also misrank two forms, as r²SCAN puts rutile above anatase, and hcp Co above bcc.", "Without spin–orbit coupling, the gap in r²SCAN of a compound of Pb, Bi or Po can be far wider than the real one, as it is in PbTe and Bi₂Te₃.", "With spin–orbit coupling a gap in r²SCAN is usually too narrow, so it needn't be nearer the real one than the gap without."], "structure": {"cell": {"a": 9.813}, "sites": [["Cs", "8c", 0.25, 0.25, 0.25], ["Rb", "4a", 0, 0, 0], ["Bi", "4b", 0.5, 0.5, 0.5], ["F", "24e", 0.2703, 0, 0]], "relaxed_in": "r²SCAN", "starting_structure": "a measured one from the Crystallography Open Database"}, "values": {"net_doping_per_cm3": [1e+18, 1e+19, 1e+20, 1e+21], "seebeck_coefficient_microvolt_per_K": {"300 K": [682, 483, 288, 114], "600 K": [747, 549, 351, 152], "900 K": [766, 568, 369, 165]}, "seebeck_coefficient_with_scattering_by_density_of_states_microvolt_per_K": {"300 K": [614, 416, 223, 60], "600 K": [708, 510, 313, 128], "900 K": [752, 554, 356, 163]}, "conductivity_over_relaxation_time_1e18_per_ohm_m_s": {"300 K": [0.013, 0.13, 1.2, 10], "600 K": [0.0084, 0.084, 0.83, 7.1], "900 K": [0.0061, 0.061, 0.61, 5.3]}, "fermi_level_below_the_valence_band_top_eV": {"300 K": [-0.14, -0.08, -0.02, 0.06], "600 K": [-0.35, -0.23, -0.11, 0.02], "900 K": [-0.57, -0.39, -0.21, -0.02]}, "conductivity_mass_in_electron_masses": {"300 K": [2.2, 2.2, 2.3, 2.8], "600 K": [3.3, 3.3, 3.4, 4.0], "900 K": [4.6, 4.6, 4.7, 5.3]}, "seebeck_mass_in_electron_masses": {"300 K": [4.3, 4.3, 4.3, 4.2], "600 K": [3.6, 3.6, 3.5, 3.1], "900 K": [2.8, 2.8, 2.7, 2.3]}, "highest_power_factor_over_relaxation_time_1e10_W_per_m_K2_s": {"300 K": 15, "600 K": 18, "900 K": 15}, "doping_at_that_power_factor_per_cm3": {"300 K": 5e+20, "600 K": 6e+20, "900 K": 7e+20}, "seebeck_coefficient_at_that_power_factor_microvolt_per_K": {"300 K": 165, "600 K": 192, "900 K": 200}, "gap_of_these_bands_eV": 5.34}, "ground_state": {"method": "r²SCAN", "program": "dft", "energy_above_hull_meV_per_atom": 19, "magnetic_order": "none"}, "notes_on_the_results": {"notes": ["The bands are r²SCAN's, corrected by a fit to HSE06's own levels at 20 k-points. Near the edges the fit misses a point that is left out of it by about 1 meV, on average.", "The bands have a gap of 5.34 eV, against a gap of 4.47 eV in r²SCAN with spin–orbit coupling.", "Within 0.3 eV of their top, the valence bands have maxima at L (4 valleys). Valleys with a barrier of under 15 meV between them count as one.", "The remaining notes are on the crystal's structure and ground state.", "The crystal lies 19 meV per atom above another structure of this formula, one from Alexandria in space group P2_1/c."]}, "run_times": {"this_property": ["r²SCAN+SOC single point with band energies, 2 runs (10 atoms, 4×4×4 k-mesh): 11 s (bands at 16 k-points) and 15 s (bands at 39 k-points) on 16 vCPUs (AMD EPYC).", "r²SCAN+SOC single point with band energies (10 atoms, 4×4×4 k-mesh, bands at 3 k-points): 11 s on 4 vCPUs (AMD EPYC).", "Gaussian-process model of a hybrid's correction to the bands, 3 runs: 1 to 2 s each on 4 vCPUs (Intel Xeon), summing to 4 s.", "HSE06+SOC single point with band energies (10 atoms, 16 k-points, bands at 17 k-points, light settings): 65 s on 16 vCPUs (AMD EPYC).", "BoltzTraP2, band interpolation and Boltzmann transport (10 atoms, 3 bands, 19 irreducible k-points): 5 s on 4 vCPUs (Intel Xeon).", "BoltzTraP2, band interpolation and search for valleys (10 atoms, 3 bands, 19 irreducible k-points): 2 s on 4 vCPUs (Intel Xeon).", "Together these used 26 vCPU-minutes."]}}